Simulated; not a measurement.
{"formula": "CsLaZnTe3", "space_group": "Cmcm", "property": "relaxed structure and formation energy", "method": {"name": "r²SCAN+rVV10", "program": "dft", "known_error": "On compounds with a large volume per atom in our tests, it missed measured formation enthalpies by 0.06 eV per atom and volumes by 1.7% on average. Its competing phases and elements may have used any of our builds. Put on one zero, their energies agreed within 0.13 meV per atom in nine of ten, but about one magnetic run in fifty ended in another state."}, "notes": ["A learned potential took the relaxation's first steps, and DFT finished it. No distortion of lower symmetry was looked for, except any that an order of spins or orbitals brings, so the crystal may be unstable against one.", "The values with spin–orbit coupling rest on a further run, with no atom moved. All the others leave it out.", "The hull is built from a list of measured and predicted phases of these elements, in the same method. Most of those were relaxed by a learned potential and then loosely by DFT, which in a few left the potential's cell as it was.", "A label such as Te1 counts that element's sites, in the structure's order.", "The formation energy is relative to bcc Cs, double hcp La, hcp Zn and trigonal Te.", "Our list of phases has no other structure of this formula, so none was compared.", "The gap in r²SCAN+rVV10 is typically 20 to 30% too narrow, by our tests.", "With spin–orbit coupling a gap in r²SCAN+rVV10 is usually too narrow, so it needn't be nearer the real one than the gap without."], "values": {"formation_energy_eV_per_atom": -1.354, "energy_above_hull_meV_per_atom": 0, "cohesive_energy_eV_per_atom": 3.72, "band_gap_eV": 1.93, "gap_is_direct": true, "least_direct_gap_eV": 1.93, "density_g_per_cm3": 5.22, "volume_Å3_per_atom": 38.19, "magnetic_order": "none", "formation_energy_with_spin_orbit_eV_per_atom": -1.348, "band_gap_with_spin_orbit_eV": 1.74, "least_direct_gap_with_spin_orbit_eV": 1.74, "dimensions_of_bonding": 3, "is_polar": false, "nearest_neighbours_Å": {"Zn–Te": 2.64, "La–Te": 3.18, "Cs–Te": 3.81}, "neighbours": {"Cs": "8 Te (2 at 3.81, 4 at 3.85 and 2 at 4.29 Å) and 2 Zn at 4.26 Å", "La": "6 Te (2 at 3.18 and 4 at 3.21 Å) [LaTe₆ octahedron]", "Zn": "4 Te (2 at 2.64 and 2 at 2.80 Å) [ZnTe₄ tetrahedron]", "Te1": "2 Zn at 2.80 Å (108° apart), 2 La at 3.18 Å and 2 Cs at 3.81 Å", "Te2": "1 Zn at 2.64 Å, 2 La at 3.21 Å and 3 Cs (2 at 3.85 and 1 at 4.29 Å)"}, "shortest_distances_of_other_pairs_Å": {"La–Zn": 3.85}, "lowest_mixture_of_other_formulas": [{"formula": "CsLaTe2", "space_group": "R-3m", "share_of_atoms": 0.667, "formation_energy_eV_per_atom": -1.759, "structure_is_by_analogy": true}, {"formula": "ZnTe", "space_group": "F-43m", "share_of_atoms": 0.333, "formation_energy_eV_per_atom": -0.534, "structure_is_from": "the Materials Project"}], "energy_above_that_mixture_meV_per_atom": -3}, "measured": ["Measured at 153 K: a = 4.536 Å, b = 16.620 Å and c = 12.085 Å (Yao et al., Inorganic Chemistry, 2004; COD 4312028). The relaxed volume is 0.6% larger. In the measured cell, the relaxed fractional coordinates put every atom within 0.02 Å of its measured place.", "Measured: band gap 2.12 eV (orthorhombic, approximate).", "Measured: density 5.248 g/cm³ (orthorhombic, 153 K, calculated from X-ray cell).", "Measured: volume 37.97 Å³/atom (153 K, diffraction)."], "structure": {"cell": {"a": 4.548, "b": 16.606, "c": 12.138}, "sites": [["Cs", "4c", 0, 0.2582, 0.25], ["La", "4a", 0, 0, 0], ["Zn", "4c", 0, 0.5414, 0.25], ["Te", "4c", 0, 0.9426, 0.25], ["Te", "8f", 0, 0.3723, 0.5671]], "relaxed_in": "r²SCAN+rVV10", "before_relaxation": {"source": "a measured one from the Crystallography Open Database", "space_group": "Cmcm", "cell": {"a": 4.536, "b": 16.62, "c": 12.085}, "sites": [["Cs", "4c", 0, 0.258, 0.25], ["La", "4a", 0, 0, 0], ["Zn", "4c", 0, 0.5409, 0.25], ["Te", "4c", 0, 0.9415, 0.25], ["Te", "8f", 0, 0.3726, 0.5659]]}}, "notes_on_the_results": {"notes": ["Through its 6 Te, La shares edges with 2 La and 4 Zn, and corners with 2 La (La–Te–La 145°). Through its 4 Te, Zn shares edges with 4 La, and corners with 2 Zn (Zn–Te–Zn 108°). That count leaves out Cs.", "No moments survive from a start with parallel spins.", "The band gap is direct, at Γ."]}, "run_times": {"relaxation_and_ground_state": ["r²SCAN+rVV10 single point, 2 runs (12 atoms): 14 s (20 k-points) and 16 s (24 k-points, spin-polarised) on 4 vCPUs.", "r²SCAN+rVV10 relaxation (12 atoms, 24 k-points, 7 steps): 25 s on 4 vCPUs (AMD EPYC).", "r²SCAN+rVV10 relaxation (12 atoms, 96 k-points, 2 steps): 3 s on one H100 GPU.", "r²SCAN+rVV10 single point with band energies, 2 runs (12 atoms, 24 k-points): 15 s (bands at 4 k-points) and 48 s (bands at 48 k-points) on 4 vCPUs (Intel Xeon).", "r²SCAN+rVV10+SOC single point with band energies (12 atoms, 20 k-points, bands at 7 k-points): 67 s on 4 vCPUs (Intel Xeon Platinum 8488C).", "r²SCAN+rVV10+SOC single point with band energies (12 atoms, 20 k-points, with a search for the band edges over many further k-points): 4 s on one H100 GPU.", "Together these used 12 vCPU-minutes and 7 s of an H100."]}}